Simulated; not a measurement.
{"formula": "FrNa2TaSe4", "space_group": "I-42m", "property": "electric field gradients and quadrupole couplings", "method": {"name": "r²SCAN+rVV10", "program": "dft", "known_error": "In our tests on 74 crystals, 83 quadrupole couplings of various elements lay typically 10% from the measured ones, and within 25% four times in five, though small ones can be far off."}, "notes": ["The gradients are for atoms at rest. Vzz is the tensor's principal value of largest size. A coupling is the size of eQVzz/h, for the isotope's tabulated quadrupole moment Q (Stone, IAEA, INDC(NDS)-0833, 2021).", "Spin–orbit coupling is left out, which can move the gradients at and beside Ta. In our tests it moved some heavy elements' by next to nothing, and Bi's in Bi₂Se₃ by over half.", "We haven't compared a gradient at Fr with measurement, so the known error doesn't cover it.", "The remaining notes are on the crystal's structure and ground state.", "Nearly all the compounds of Fr from which the hull is built are copies of like elements' compounds, so a missing competing phase is likelier than usual.", "The gap in r²SCAN+rVV10 is typically 20 to 30% too narrow, by our tests."], "structure": {"cell": {"a": 7.566, "c": 9.255}, "sites": [["Fr", "2a", 0, 0, 0], ["Na", "4d", 0, 0.5, 0.25], ["Ta", "2b", 0, 0, 0.5], ["Se", "8i", 0.1834, 0.1834, 0.3506]], "relaxed_in": "r²SCAN+rVV10", "starting_structure": "a guess, made by putting other elements into another crystal's structure, with its cell estimated from like compounds, by learned potentials and a fit to DFT's volumes"}, "values": {"sites": {"Fr": {"Vzz_1e21_V_per_m2": -5.46, "asymmetry": 0.0}, "Na": {"Vzz_1e21_V_per_m2": 1.17, "asymmetry": 0.0, "Vzz_axis": "along c", "isotope": "23Na", "quadrupole_coupling_size_MHz": 2.94, "highest_NQR_line_MHz": 1.47}, "Ta": {"Vzz_1e21_V_per_m2": -4.4, "asymmetry": 0.0, "isotope": "181Ta", "quadrupole_coupling_size_MHz": 338, "highest_NQR_line_MHz": 72.3}, "Se": {"Vzz_1e21_V_per_m2": -1.51, "asymmetry": 0.74}}}, "ground_state": {"method": "r²SCAN+rVV10", "program": "dft", "energy_above_hull_meV_per_atom": 30, "magnetic_order": "none"}, "run_times": {"this_property": ["r²SCAN+rVV10 single point with electric field gradients (8 atoms, 144 k-points): 33 s on 4 vCPUs (Intel Xeon)."]}}